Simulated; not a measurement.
{"formula": "LiIr", "space_group": "P-6m2", "property": "relaxed structure and formation energy", "method": {"name": "r²SCAN", "program": "dft", "known_error": "On alloys and other crystals with few anions or none in our tests, it missed measured formation enthalpies by 0.05 eV per atom and volumes by 1.5% on average. Its competing phases and elements may have used one too. Put on one zero, their energies agreed within 0.13 meV per atom in nine of ten, but about one magnetic run in fifty ended in another state."}, "notes": ["A learned potential took the relaxation's first steps, and DFT finished it. No distortion of lower symmetry was looked for, except any that an order of spins or orbitals brings, so the crystal may be unstable against one.", "The values with spin–orbit coupling rest on a further run, with no atom moved. All the others leave it out.", "The hull is built from a list of measured and predicted phases of these elements, in the same method. Most of those were relaxed by a learned potential and then loosely by DFT, which in a few left the potential's cell as it was.", "In our tests the cohesive energies of 22 transition metals missed by 0.4 eV per atom on average, and a compound carries its elements' errors in proportion.", "The states at the Fermi level are averaged over about 0.1 eV.", "The formation energy is relative to bcc Li and fcc Ir."], "values": {"formation_energy_eV_per_atom": -0.257, "energy_above_hull_meV_per_atom": 24, "cohesive_energy_eV_per_atom": 4.61, "band_gap_eV": 0.0, "states_at_fermi_level_per_eV_per_atom": 0.54, "unenhanced_sommerfeld_coefficient_mJ_per_K2_per_mol_of_atoms": 1.27, "density_g_per_cm3": 12.48, "volume_Å3_per_atom": 13.25, "magnetic_order": "none", "formation_energy_with_spin_orbit_eV_per_atom": -0.265, "band_gap_with_spin_orbit_eV": 0.0, "states_at_fermi_level_with_spin_orbit_per_eV_per_atom": 0.61, "dimensions_of_bonding": 3, "is_polar": false, "nearest_neighbours_Å": {"Ir–Ir": 2.65, "Li–Li": 2.65}, "neighbours": {"Li": "6 Li at 2.65 Å and 6 Ir at 2.66 Å [anticuboctahedron]", "Ir": "6 Ir at 2.65 Å and 6 Li at 2.66 Å [anticuboctahedron]"}, "lowest_mixture_of_other_formulas": [{"formula": "Li3Ir2", "space_group": "P4_132", "share_of_atoms": 0.714, "formation_energy_eV_per_atom": -0.314, "structure_is_from": "our own calculations"}, {"formula": "LiIr3", "space_group": "Imm2", "share_of_atoms": 0.286, "formation_energy_eV_per_atom": -0.199, "structure_is_from": "the Materials Project"}], "energy_above_that_mixture_meV_per_atom": 24}, "measured": ["Measured at an unlisted temperature: a = 2.649 Å and c = 4.397 Å (Journal of the Less-Common Metals 50, 279, 1976; COD 1523471). The relaxed volume is 0.8% smaller.", "Measured: volume 13.36 Å³/atom (diffraction)."], "structure": {"cell": {"a": 2.648, "c": 4.365}, "sites": [["Li", "1a", 0, 0, 0], ["Ir", "1d", "1/3", "2/3", 0.5]], "relaxed_in": "r²SCAN", "before_relaxation": {"source": "a measured one from the Crystallography Open Database", "space_group": "P-6m2", "cell": {"a": 2.649, "c": 4.397}, "sites": [["Li", "1a", 0, 0, 0], ["Ir", "1d", "1/3", "2/3", 0.5]]}}, "notes_on_the_results": {"notes": ["Another structure of this formula, one from Alexandria in space group Pmmn, lies 15 meV per atom above the crystal.", "The relaxed crystal is itself among the listed phases, one from the Materials Project, and the Materials Project or the COD lists a sample in its space group.", "No lower state came from starting with parallel or opposed spins. The first, coarse run had moments, which died in the relaxation."]}, "run_times": {"relaxation_and_ground_state": ["r²SCAN single point, 9 runs: from 3 s (2 atoms, 2,560 k-points, light settings) to 18 s (4 atoms, 1,280 k-points, spin-polarised, light settings) on 4 vCPUs, summing to 70 s.", "r²SCAN relaxation, 3 runs (2 atoms, 5 steps): from 9 s (9,375 k-points) to 18 s (4,332 k-points, spin-polarised) on 4 vCPUs, summing to 44 s.", "r²SCAN single point with band energies (2 atoms, 2,025 k-points, bands at 544 k-points): 5 s on 4 vCPUs (Intel Xeon 6975P-C).", "r²SCAN single point with density of states (2 atoms, 6,292 k-points): 9 s on 4 vCPUs (Intel Xeon 6975P-C).", "r²SCAN+SOC single point with density of states (2 atoms, 6,292 k-points): 13 s on 4 vCPUs (AMD EPYC 9R45).", "Together these used 9.4 vCPU-minutes."]}}